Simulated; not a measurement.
{"formula": "Sr2MgIn3Sn4", "space_group": "P-4m2", "property": "Mössbauer parameters", "of": {"nucleus": "119Sn"}, "method": {"name": "r²SCAN", "program": "dft", "known_error": "In our tests its isomer shifts missed 27 measured ones by 0.12 mm/s on average, and its splittings were typically a quarter off, and too large for tin(II)."}, "notes": ["The parameters are for atoms at rest. Velocities are for the γ ray of 23.87 keV. The splitting has the sign of eQVzz, for the excited level's tabulated quadrupole moment Q of −132 mb (Stone, IAEA, INDC(NDS)-0833, 2021). A site's number counts its element's sites in the structure's order.", "The isomer shift is against CaSnO₃ or SnO₂, from the density at the nucleus by a straight line that is fitted to the measured shifts of 27 sites. How well it ranks similar crystals hasn't been tested.", "Spin–orbit coupling is left out, which can move the gradients at and beside In and Sn. In our tests it moved some heavy elements' by next to nothing, and Bi's in Bi₂Se₃ by over half.", "The remaining notes are on the crystal's structure and ground state.", "r²SCAN puts grey tin, the reference for Sn, about 0.1 eV per atom too far below white tin, the metal (against the real difference in Mehl et al., arXiv:2010.07168). So a metal's formation energy can be about 0.1 eV too high for each Sn atom, as our fit to measured intermetallics also finds, with a wide scatter. That changes its energy above the hull only where elemental Sn is a competing phase."], "values": {"sites": {"Sn1": {"isomer_shift_mm_per_s": 2.43, "quadrupole_splitting_mm_per_s": 1.23, "Vzz_1e21_V_per_m2": -14.8, "asymmetry": 0, "Vzz_axis": "along c"}, "Sn2": {"isomer_shift_mm_per_s": 2.42, "quadrupole_splitting_mm_per_s": 1.3, "Vzz_1e21_V_per_m2": -15.7, "asymmetry": 0, "Vzz_axis": "along c"}, "Sn3": {"isomer_shift_mm_per_s": 1.96, "quadrupole_splitting_mm_per_s": 1.05, "Vzz_1e21_V_per_m2": -11.6, "asymmetry": 0.75, "Vzz_axis": "at right angles to c"}}, "mean_isomer_shift_mm_per_s": 2.19}, "structure": {"cell": {"a": 5.202, "c": 11.191}, "sites": [["Sr", "2g", 0, 0.5, 0.257], ["Mg", "1a", 0, 0, 0], ["In", "1b", 0.5, 0.5, 0], ["In", "2g", 0, 0.5, 0.6245], ["Sn", "1c", 0.5, 0.5, 0.5], ["Sn", "1d", 0, 0, 0.5], ["Sn", "2g", 0, 0.5, 0.8751]], "relaxed_in": "r²SCAN", "starting_structure": "a calculated one from the Alexandria database"}, "ground_state": {"method": "r²SCAN", "program": "dft", "energy_above_hull_meV_per_atom": 85, "magnetic_order": "none"}, "notes_on_the_results": {"notes": ["By Löwdin's projections, Sn1's valence shell holds 1.43 s and 2.64 p electrons, of which the p orbital along the axis of Vzz holds 1.04 electrons, and the two across it 0.80 each on average; Sn2's valence shell holds 1.43 s and 2.65 p electrons, of which the p orbital along the axis of Vzz holds 1.04 electrons, and the two across it 0.80 each on average; Sn3's valence shell holds 1.39 s and 3.25 p electrons, of which the p orbital along the axis of Vzz holds 1.32 electrons, and the two across it 0.97 each on average. These counts move charge from anions to cations, so they compare only between sites with like neighbours, and to about 0.03 electron. In our tests such counts followed large changes of a gradient, but not always those of about 10%. In a few test crystals an s electron was worth about +3.6 mm/s of shift, and a p electron −0.4."]}, "run_times": {"this_property": ["r²SCAN single point with electric field gradients (10 atoms, 1,210 k-points): 26 s on 16 vCPUs (Intel Xeon).", "r²SCAN single point with electric field gradients (10 atoms, 576 k-points): 64 s on 4 vCPUs (Intel Xeon).", "r²SCAN single point (10 atoms, 294 k-points): 51 s on 4 vCPUs (Intel Xeon).", "Together these used 15 vCPU-minutes."]}}